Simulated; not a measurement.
{"formula": "Ba2Cu2O5", "space_group": "Pna2_1", "property": "piezoelectric response", "method": {"name": "r²SCAN, from the Berry phases and stresses of strained cells, the Born charges and the vibrations at Γ, at 0 K", "program": "dft", "known_error": "In our tests of r²SCAN on three crystals like wurtzite, d₃₃ was 2 to 20% from the measured one, and a soft crystal's coefficients, or those whose electrons' and atoms' parts largely cancel, can be much further off."}, "notes": ["The coefficients are the independent ones of one domain, in Voigt's notation, with x along a and y in the plane of a and b. e is for a held strain, and d for a free crystal. Both change sign in the inverted crystal.", "The remaining notes are on the crystal's structure and ground state.", "In our tests on oxides and fluorides of Cu or Ag that is beyond divalent, the gap in r²SCAN was typically 45 to 65% narrower than HSE06's, which may itself be too wide."], "caution": "Some of these results are doubtful; see the notes after them.", "structure": {"cell": {"a": 10.596, "b": 4.125, "c": 13.91}, "sites": [["Ba", "4a", 0.0434, 0.1818, 0], ["Ba", "4a", 0.2088, 0.171, 0.3227], ["Cu", "4a", 0.0126, 0.3406, 0.708], ["Cu", "4a", 0.2346, 0.1569, 0.6188], ["O", "4a", 0.044, 0.6642, 0.331], ["O", "4a", 0.0819, 0.3274, 0.5865], ["O", "4a", 0.1255, 0.4425, 0.1624], ["O", "4a", 0.164, 0.1617, 0.7405], ["O", "4a", 0.2085, 0.672, 0.9964]], "relaxed_in": "r²SCAN", "starting_structure": "a calculated one from the Materials Project"}, "values": {"largest_longitudinal_e_C_per_m2": 0.26, "largest_longitudinal_d_pC_per_N": 1.5, "largest_shear_d_pC_per_N": 4.1, "size_of_hydrostatic_d_pC_per_N": 4.3, "largest_longitudinal_g_mV_m_per_N": 17.4, "largest_thickness_coupling_k2_percent": 0.6, "largest_shear_thickness_coupling_k2_percent": 0.3, "largest_clamped_film_e31f_C_per_m2": 0.14, "largest_harvesting_figure_GPa": 0.21, "e_C_per_m2": {"e15": -0.02, "e24": -0.06, "e31": 0.2, "e32": 0.1, "e33": 0.26}, "d_pC_per_N": null, "elastic_constants_GPa": {"C11": 46.6, "C12": 22.8, "C13": 49.6, "C22": 65.6, "C23": 43.4, "C33": 126, "C44": 14.6, "C55": 35.0, "C66": 14.5}}, "ground_state": {"method": "r²SCAN", "program": "dft", "energy_above_hull_meV_per_atom": 28, "magnetic_order": "none"}, "notes_on_the_results": {"notes": ["Strain coefficients, for a free crystal, as calculated but too unsure to count: d₁₅ = −0.6, d₂₄ = −4.1, d₃₁ = 3.8, d₃₂ = −0.2 and d₃₃ = 0.6 pC/N.", "The longitudinal e is largest in size along c, at +0.26 C/m². Of that, −0.02 comes from the electrons with the atoms held, and +0.28 from the atoms' shifts, to which the vibration at 150 cm⁻¹ (45% Cu, 33% Ba and 22% O, by kinetic energy) gives +0.27.", "A plate's most nearly longitudinal thickness vibration has a coupling k² of up to 0.6%, with the plate's normal along c. Along it, the static permittivity with the cell held is 10.6, and the stiffness against stretching is 126 GPa. A shear thickness vibration's k² is up to 0.3%, with the normal along b. Its motion is along (x, y, z) = (0.00, 0.00, 1.00), with an e of 0.06 C/m² in size and a stiffness at zero field of 14.6 GPa. The static permittivity along that normal is 9.7.", "In a film that its substrate holds in the plane, the transverse coefficient e₃₁,f, which is the charge on its faces for a stretch in the plane, is up to 0.14 C/m² in size, with the film's normal along (x, y, z) = (0.63, 0.36, 0.68). With that normal, e₃₁,f is +0.14 C/m² for a stretch along (x, y, z) = (−0.70, −0.12, 0.71), against +0.04 for one across that. Of the +0.14, 0.00 comes from the electrons with the atoms held, and +0.14 from the atoms' shifts, to which the vibration at 141 cm⁻¹ (36% Ba, 34% Cu and 30% O, by kinetic energy) gives +0.11. The harvesting figure e₃₁,f²/ε is up to 0.21 GPa, with the normal along (x, y, z) = (0.00, 0.91, 0.42), where the film's relative permittivity is 9.8.", "The strain coefficients d are too unsure to count one by one, since together they would change by more than a quarter with C₁₁, C₂₂, … C₆₆ each 1 GPa stiffer and the vibrations stiffer by their likely error. Most of that change comes from the vibrations, the lowest of which is at 32 cm⁻¹. The largest longitudinal d is less sensitive, and is 1.5 pC/N in size, with the field along (x, y, z) = (0.00, 0.84, 0.54). A plate's largest voltage coefficient g is less sensitive, and is 17.4 mV m/N in size, with the field along (x, y, z) = (0.00, 0.85, 0.53). The largest shear coefficient is less sensitive, and is 4.1 pC/N in size, with the field along b. The hydrostatic coefficient, which is the polarisation that an equal pressure on all sides gives, is less sensitive, and is 4.3 pC/N in size. For a field along the polar axis, in whichever sense gives the larger result, the least of the three principal strain coefficients is −0.2 pC/N. That is no further from zero than its error of 0.8 pC/N, so its sign isn't settled.", "The remaining notes are on the crystal's structure and ground state.", "Learned potentials relaxed some other structures of this formula and put them higher, and DFT didn't calculate them, so one may still be lower."]}, "run_times": {"this_property": ["r²SCAN DFPT Γ-point phonons, permittivity and Born charges with their ground state (36 atoms, 48 k-points, further k-points of its own for the field's response): 4.2 min on 16 vCPUs (AMD EPYC).", "r²SCAN single point with Berry-phase polarisation, 7 runs (36 atoms, 96 k-points): 22 to 59 s each on 16 vCPUs, summing to 5.1 min.", "Together these used 2.5 vCPU-hours."]}}